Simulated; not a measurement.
{"material": "amorphous SiO₂/largely crystalline HfO₂ with an oxide layer of 75% Eu and 25% Ga", "family": "dipole layers between amorphous silica and largely crystalline hafnia", "design": {"dopant": "Ga", "codopant": "Eu", "share": 75}, "added_cations_1e14_per_cm2": {"Eu": 5.44, "Ga": 1.81}, "method": "Learned potentials made this structure. NEP89 quenched the two films, and PET-MAD relaxed them, and then, with every mass set to 25 u, melted the middle of the stack at 5000 K, held it at 3200 K for 4.5 ps, cooled it to 1400 K in 9 ps and then to 100 K, and relaxed it. r²SCAN in VASP at 420 eV (PAW, Γ point, dipole correction) then relaxed it for up to 12 steps, towards 0.12 eV/Å. Atoms tagged 0 stayed where the potentials put them, and those tagged 2 moved as one body. A threshold shift is the vacuum step of a blank, which is the same stack with a layer of HfO₂, less this stack's. The learned potential is poor for open 4f shells, so it melted Y in place of Eu, and only the DFT relaxation tells the two apart. There Eu is trivalent, with its 4f electrons held in the core, so their levels are left out of the gap. Our DFT code has no PAW file of Eu, Gd or Yb with 4f in the core, so VASP calculated these cells. The undoped ones are our DFT code's.", "check_against_measurements": "This method missed its check: for six elements, differences between mean shifts were 0.32 V off, where 0.25 was allowed and predicting no change gives 0.44. That supports a large change's direction, and not its size. The other quantities are unchecked. No measured shift was compared for Eu. No measured shift was compared for Ga.", "limits": "There is no silicon channel, gate metal or fixed charge, and the layer was put at the interface by hand. The potentials have no explicit long-range electrostatics. PET-MAD's energies favour large dipoles more than r²SCAN's do, so it probably exaggerates differences between layers. The slab's free faces can set its gap. The melt's height is fixed by an assumed volume for each oxide, which the added thickness mostly repeats.", "note": "This is one small glass. Its step scatters from glass to glass by 0.6 to 1.2 V, depending on the layer, so only the mean of many is a prediction. A state's shares are of its weight inside VASP's PAW spheres, and another division would give other shares.", "zero_of_the_shifts": "The blank only adds HfO₂ to HfO₂, which should shift nothing, yet its vacuum step lies 0.26 ± 0.05 V from that of the stack with no layer, for an unknown cause. So the zero of these shifts is unsure by about that much, and those from the blank were mostly more negative than the measured ones.", "threshold_shift_of_all_cells_V": {"mean": -0.338, "standard_error": 0.074, "cells": 128, "mean_from_the_stack_with_no_layer": -0.073}, "r2SCAN": {"vacuum_step_hafnia_less_silica_eV": -1.184, "slab_gap_eV": 4.44, "highest_filled_state_shares": {"O": 0.93, "Si": 0.01, "Hf": 0.0, "Eu": 0.07, "Ga": 0.0}, "lowest_empty_state_shares": {"O": 0.22, "Si": 0.01, "Hf": 0.59, "Eu": 0.07, "Ga": 0.11}, "threshold_shift_V": -0.443, "largest_force_left_eV_per_angstrom": 0.329, "dopants": {"Eu": {"effective_coordination_number": 4.89, "oxygen_bond_angstrom": 2.29, "share_of_its_oxygens_on_Si": 0.64, "share_of_its_oxygens_on_Hf": 0.32}, "Ga": {"effective_coordination_number": 4.06, "oxygen_bond_angstrom": 1.885, "share_of_its_oxygens_on_Si": 0.14, "share_of_its_oxygens_on_Hf": 0.57}}, "Si_O_Si_bridges": 41, "oxygens_on_one_Si": 14, "O_O_bonds": 0}, "structure_from_the_learned_potentials": {"cell_angstrom": [10.5, 10.5, 29.0], "elements": "O O O Si O Si Si Si O O O O O O Si O Si Si O O O O O O Si O Si O O Si Si Si O Si O O O Si Si O O O O O O O O Si O O O Si O Si O O O O O O Si O Si O Si O Si O Si O Si O O O O O O O Hf O O O O O O Hf Hf Hf O Hf O Hf O O Hf O O O O O O O O O O Hf O O Hf O O O O Hf O Hf Hf O O O O Hf O Hf O O Hf O O O Hf Hf O O Hf Hf Hf Hf O Hf Hf O O Hf Eu O O Eu O O Eu O O Ga O O O Eu O Eu O Eu Ga O", "tags": "10100011111111100111100011000101010111110011101110101110000000100111000011211211212212221111122212121121122211221111222221211221111121222221222111111111111111111111", "positions_angstrom": [[1.109, 6.183, 12.819], [4.009, 0.845, 5.685], [3.722, 7.268, 12.8], [4.506, 9.771, 5.8], [3.148, 3.468, 6.152], [2.521, 4.906, 6.748], [3.369, 5.215, 9.69], [8.306, 3.064, 8.884], [4.769, 10.363, 12.077], [10.434, 0.136, 16.363], [8.477, 2.921, 10.48], [6.037, 9.259, 14.061], [2.019, 4.938, 10.538], [8.351, 8.793, 12.554], [4.745, 10.264, 13.725], [4.399, 2.02, 8.045], [7.486, 9.611, 5.991], [5.213, 2.817, 9.198], [3.832, 6.709, 10.187], [5.241, 1.845, 10.468], [7.262, 0.731, 11.526], [7.993, 0.663, 5.85], [10.472, 0.589, 6.234], [8.596, 8.468, 5.577], [5.776, 0.41, 10.932], [6.494, 8.042, 11.03], [9.773, 7.464, 6.132], [3.448, 8.718, 5.088], [9.188, 4.302, 8.262], [10.201, 3.093, 13.495], [3.411, 1.947, 6.747], [8.153, 7.957, 11.162], [0.634, 7.739, 5.243], [9.957, 9.342, 15.535], [2.069, 1.305, 7.405], [0.917, 3.547, 12.484], [8.452, 9.597, 14.984], [7.908, 2.199, 11.849], [4.45, 5.876, 12.755], [6.691, 3.226, 8.631], [2.666, 6.396, 6.04], [0.243, 10.16, 8.63], [8.883, 8.642, 9.896], [4.511, 4.096, 9.913], [5.623, 5.828, 11.542], [9.349, 5.873, 6.06], [5.744, 9.978, 9.624], [7.564, 8.71, 13.975], [0.39, 2.295, 14.7], [8.902, 1.745, 8.128], [4.818, 1.212, 14.449], [9.834, 4.478, 6.773], [0.917, 8.246, 10.343], [1.772, 4.853, 12.149], [8.526, 6.422, 11.388], [1.863, 9.152, 6.928], [10.144, 7.732, 7.709], [6.03, 9.548, 5.218], [9.42, 3.087, 5.968], [0.948, 4.583, 6.922], [9.185, 1.55, 6.528], [3.348, 5.159, 8.106], [5.442, 7.025, 10.336], [7.209, 9.273, 7.554], [2.166, 7.961, 5.814], [9.398, 4.486, 13.881], [10.366, 8.633, 9.154], [3.336, 4.631, 12.772], [1.078, 0.036, 7.29], [4.611, 9.432, 7.397], [5.838, 8.989, 8.352], [5.655, 7.423, 8.74], [0.701, 4.18, 20.143], [0.903, 9.303, 18.254], [1.786, 4.257, 23.859], [0.951, 2.417, 17.98], [7.623, 7.097, 14.439], [4.225, 0.748, 23.909], [9.985, 0.673, 18.376], [8.821, 9.484, 18.294], [1.822, 2.51, 21.903], [0.522, 8.781, 14.363], [1.785, 0.757, 23.856], [7.038, 7.752, 23.86], [8.509, 0.757, 19.968], [5.663, 4.251, 22.386], [0.415, 4.254, 22.384], [8.331, 6.0, 23.484], [0.711, 0.765, 20.089], [7.467, 2.487, 19.778], [5.964, 7.756, 20.25], [2.208, 5.962, 19.855], [0.931, 6.085, 18.319], [4.228, 4.25, 23.91], [5.663, 0.749, 22.387], [9.476, 0.753, 23.912], [1.936, 6.794, 15.624], [1.824, 9.502, 21.902], [3.614, 2.415, 18.216], [9.479, 4.252, 23.909], [5.386, 4.286, 16.434], [0.719, 7.744, 20.28], [9.794, 2.505, 22.094], [0.211, 4.621, 16.479], [6.005, 9.555, 18.34], [8.329, 9.5, 23.485], [9.799, 9.505, 22.096], [4.546, 2.5, 22.096], [7.414, 9.504, 19.815], [6.087, 6.245, 18.175], [7.073, 6.002, 21.9], [9.797, 6.002, 22.09], [3.25, 4.187, 19.987], [9.939, 4.307, 18.516], [8.499, 7.731, 20.037], [4.804, 4.096, 18.423], [8.328, 2.502, 23.487], [4.548, 9.499, 22.094], [7.074, 9.496, 21.903], [7.038, 4.254, 23.856], [1.787, 7.751, 23.853], [4.766, 0.752, 18.705], [1.824, 5.999, 21.897], [9.96, 7.762, 18.549], [6.094, 2.35, 18.325], [4.548, 6.0, 22.094], [0.412, 0.756, 22.386], [5.974, 0.727, 20.31], [3.263, 0.735, 20.09], [5.954, 4.31, 20.124], [2.11, 9.482, 19.789], [2.148, 2.469, 19.734], [9.479, 7.75, 23.906], [8.477, 4.276, 20.002], [0.415, 7.751, 22.381], [5.666, 7.749, 22.387], [3.079, 5.999, 23.482], [3.078, 2.501, 23.485], [4.228, 7.749, 23.91], [7.364, 6.034, 19.775], [3.079, 9.498, 23.484], [7.071, 2.5, 21.904], [7.035, 0.751, 23.856], [4.774, 7.891, 18.496], [10.423, 6.346, 14.861], [9.244, 2.021, 12.755], [3.487, 5.78, 18.078], [2.595, 8.827, 16.011], [3.31, 9.58, 14.113], [9.897, 7.916, 16.415], [7.54, 5.245, 12.827], [6.901, 3.205, 12.6], [2.68, 3.842, 15.905], [2.123, 5.454, 16.807], [5.409, 5.374, 13.985], [8.947, 2.517, 18.212], [3.26, 7.739, 19.863], [4.488, 3.322, 14.716], [3.484, 9.645, 18.073], [1.817, 8.24, 12.384], [8.818, 5.991, 18.203], [6.011, 6.345, 15.94], [1.072, 2.952, 16.189], [4.539, 7.779, 16.458]]}, "structure_after_r2SCAN": {"cell_angstrom": [10.5, 10.5, 29.0], "elements": "O O O Si O Si Si Si O O O O O O Si O Si Si O O O O O O Si O Si O O Si Si Si O Si O O O Si Si O O O O O O O O Si O O O Si O Si O O O O O O Si O Si O Si O Si O Si O Si O O O O O O O Hf O O O O O O Hf Hf Hf O Hf O Hf O O Hf O O O O O O O O O O Hf O O Hf O O O O Hf O Hf Hf O O O O Hf O Hf O O Hf O O O Hf Hf O O Hf Hf Hf Hf O Hf Hf O O Hf Eu O O Eu O O Eu O O Ga O O O Eu O Eu O Eu Ga O", "tags": "10100011111111100111100011000101010111110011101110101110000000100111000011211211212212221111122212121121122211221111222221211221111121222221222111111111111111111111", "positions_angstrom": [[1.439, 5.788, 12.696], [4.009, 0.845, 5.685], [4.139, 7.004, 12.837], [4.506, 9.771, 5.8], [3.148, 3.468, 6.152], [2.521, 4.906, 6.748], [3.48, 5.122, 9.666], [8.353, 3.06, 8.903], [5.303, 10.233, 12.274], [11.263, -0.416, 16.22], [8.556, 3.005, 10.531], [6.631, 8.653, 14.048], [2.15, 4.678, 10.448], [8.744, 8.546, 12.427], [5.437, 9.802, 13.873], [4.399, 2.02, 8.045], [7.486, 9.611, 5.991], [5.273, 2.7, 9.22], [3.938, 6.592, 10.262], [5.32, 1.733, 10.517], [7.561, 0.572, 11.16], [7.993, 0.663, 5.85], [10.472, 0.589, 6.234], [8.596, 8.468, 5.577], [5.972, 0.308, 10.929], [6.661, 7.955, 11.001], [9.773, 7.464, 6.132], [3.448, 8.718, 5.088], [9.188, 4.302, 8.262], [10.606, 2.605, 13.345], [3.411, 1.947, 6.747], [8.322, 7.838, 11.024], [0.634, 7.739, 5.243], [10.67, 8.824, 15.404], [2.069, 1.305, 7.405], [1.378, 3.119, 12.434], [9.118, 9.068, 14.96], [8.213, 1.919, 11.758], [4.835, 5.593, 12.675], [6.747, 3.115, 8.667], [2.666, 6.396, 6.04], [0.243, 10.16, 8.63], [8.95, 8.665, 9.813], [4.633, 4.028, 9.851], [5.916, 5.648, 11.359], [9.349, 5.873, 6.06], [5.676, 9.889, 9.66], [8.196, 8.246, 13.919], [0.72, 1.691, 14.507], [8.902, 1.745, 8.128], [5.822, 0.602, 14.746], [9.834, 4.478, 6.773], [1.024, 8.12, 10.204], [2.142, 4.471, 12.061], [8.703, 6.29, 11.033], [1.863, 9.152, 6.928], [10.144, 7.732, 7.709], [6.03, 9.548, 5.218], [9.42, 3.087, 5.968], [0.948, 4.583, 6.922], [9.185, 1.55, 6.528], [3.348, 5.159, 8.106], [5.582, 6.943, 10.324], [7.209, 9.273, 7.554], [2.166, 7.961, 5.814], [9.785, 3.983, 13.727], [10.428, 8.61, 9.116], [3.727, 4.367, 12.554], [1.078, 0.036, 7.29], [4.611, 9.432, 7.397], [5.838, 8.989, 8.352], [5.655, 7.423, 8.74], [1.735, 3.512, 19.889], [1.972, 8.553, 17.961], [2.855, 3.59, 23.612], [1.9, 1.753, 17.748], [8.391, 6.604, 14.209], [5.294, 0.081, 23.662], [10.944, 0.108, 18.225], [9.89, 8.868, 18.191], [2.89, 1.844, 21.655], [1.094, 8.293, 14.138], [2.854, 0.09, 23.608], [8.107, 7.085, 23.613], [9.512, 0.158, 19.776], [6.732, 3.584, 22.139], [1.483, 3.587, 22.136], [9.4, 5.334, 23.236], [1.749, 0.069, 19.85], [8.448, 1.876, 19.552], [6.998, 7.134, 20.025], [3.17, 5.238, 19.564], [1.792, 5.419, 18.107], [5.297, 3.583, 23.663], [6.731, 0.083, 22.14], [10.544, 0.086, 23.664], [2.653, 6.061, 15.383], [2.892, 8.835, 21.654], [4.584, 1.762, 17.991], [10.547, 3.585, 23.662], [6.242, 3.62, 16.188], [1.739, 7.114, 20.047], [10.863, 1.838, 21.846], [1.023, 3.896, 16.26], [7.056, 8.933, 18.104], [9.398, 8.833, 23.238], [10.868, 8.838, 21.849], [5.615, 1.833, 21.849], [8.445, 8.877, 19.603], [6.901, 5.516, 18.047], [8.142, 5.336, 21.653], [10.866, 5.336, 21.843], [4.293, 3.517, 19.819], [10.899, 3.681, 18.301], [9.493, 7.054, 19.814], [5.768, 3.44, 18.208], [9.397, 1.835, 23.239], [5.616, 8.832, 21.846], [8.143, 8.83, 21.656], [8.106, 3.587, 23.609], [2.856, 7.084, 23.606], [5.772, 0.133, 18.476], [2.892, 5.332, 21.65], [10.941, 7.098, 18.366], [7.07, 1.735, 18.106], [5.617, 5.333, 21.846], [1.48, 0.089, 22.139], [7.0, 0.08, 20.065], [4.285, 0.096, 19.868], [6.99, 3.626, 19.913], [3.122, 8.816, 19.548], [3.172, 1.813, 19.492], [10.548, 7.083, 23.659], [9.494, 3.657, 19.789], [1.483, 7.084, 22.134], [6.735, 7.082, 22.139], [4.147, 5.332, 23.235], [4.146, 1.835, 23.238], [5.296, 7.082, 23.663], [8.333, 5.374, 19.541], [4.148, 8.832, 23.237], [8.14, 1.834, 21.656], [8.103, 0.084, 23.609], [5.802, 7.333, 18.319], [11.005, 5.732, 14.787], [9.645, 1.639, 12.448], [4.239, 4.828, 17.738], [3.35, 8.091, 15.982], [3.971, 9.272, 14.28], [10.694, 7.398, 16.274], [8.008, 4.907, 12.491], [7.209, 2.741, 12.72], [3.385, 3.018, 15.468], [2.935, 4.622, 16.433], [5.912, 5.053, 13.778], [9.9, 1.895, 18.011], [4.243, 7.002, 19.541], [5.401, 2.69, 14.402], [4.521, 9.014, 17.941], [2.137, 7.86, 12.175], [9.716, 5.349, 17.933], [6.876, 5.682, 15.761], [1.774, 2.164, 15.875], [5.361, 7.057, 16.369]]}, "run_times": ["melt and quench of 2 cells with the learned potential PET-MAD, 64 runs (164 atoms): 2,820 to 4,438 s each on 4 vCPUs (AMD EPYC, Intel Xeon).", "r²SCAN relaxation in VASP, 128 runs (164 atoms): 998 to 4,667 s each on 16 vCPUs (AMD EPYC, Intel Xeon).", "HSE06 single point in VASP, 4 runs (164 atoms): 1,735 to 1,908 s each on 16 vCPUs (AMD EPYC, Intel Xeon)."]}